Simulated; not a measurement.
{"material": "amorphous SiO₂/largely crystalline HfO₂ with an oxide layer of 50% W and 50% Yb, at 10.9×10¹⁴ cations/cm²", "family": "thinner and thicker dipole layers between amorphous silica and largely crystalline hafnia", "design": {"dopant": "Yb", "codopant": "W", "share": 50, "cations": 12}, "added_cations_1e14_per_cm2": {"W": 5.44, "Yb": 5.44}, "method": "Learned potentials made this structure. NEP89 quenched the two films, and PET-MAD relaxed them, and then, with every mass set to 25 u, melted the middle of the stack at 5000 K, held it at 3200 K for 4.5 ps, cooled it to 1400 K in 9 ps and then to 100 K, and relaxed it. r²SCAN in VASP at 420 eV (PAW, Γ point, dipole correction) then relaxed it for up to 12 steps, towards 0.12 eV/Å. Atoms tagged 0 stayed where the potentials put them, and those tagged 2 moved as one body. A threshold shift is the vacuum step of a blank, which is the same stack with a layer of HfO₂, less this stack's. The learned potential is poor for open 4f shells, so it melted Lu in place of Yb, and only the DFT relaxation tells the two apart. There Yb is trivalent, with its 4f electrons held in the core, so their levels are left out of the gap. Our DFT code has no PAW file of Eu, Gd or Yb with 4f in the core, so VASP calculated these cells. The undoped ones are our DFT code's. The blank's layer has as many cations as this one. What HSE06 adds to the blank is taken from a blank with eight. No cell was tested for whether bonds still join the silica to the hafnia.", "check_against_measurements": "At this dose the method failed its check. With La, Al and Y, mean shifts from the blank were 0.37 V off, where predicting no shift gives 0.29, though the three came out in the measured order. From the stack with no layer, which wasn't the check's zero, they were 0.20 V off. The measured values were interpolated or scaled from other doses, and the other elements and quantities are unchecked at this one. No measured shift was compared for W. No measured shift was compared for Yb.", "limits": "There is no silicon channel, gate metal or fixed charge, and the layer was put at the interface by hand. The potentials have no explicit long-range electrostatics. PET-MAD's energies favour large dipoles more than r²SCAN's do, so it probably exaggerates differences between layers. The slab's free faces can set its gap. The melt's height is fixed by an assumed volume for each oxide, which the added thickness mostly repeats.", "note": "This is one small glass. Its step scatters from glass to glass by 0.6 to 1.2 V, depending on the layer, so only the mean of many is a prediction. A state's shares are of its weight inside VASP's PAW spheres, and another division would give other shares.", "zero_of_the_shifts": "The blank only adds HfO₂ to HfO₂, which should shift nothing, yet its vacuum step lies 0.41 ± 0.05 V from that of the stack with no layer, for an unknown cause. So the zero of these shifts is unsure by about that much, and those from the blank were mostly more negative than the measured ones. This layer's mean shift is negative from the blank and positive from the stack with no layer, so the calculation doesn't show which way it moves a threshold.", "threshold_shift_of_all_cells_V": {"mean": -0.281, "standard_error": 0.092, "cells": 128, "mean_from_the_stack_with_no_layer": 0.129}, "r2SCAN": {"vacuum_step_hafnia_less_silica_eV": 0.722, "slab_gap_eV": 2.092, "highest_filled_state_shares": {"O": 0.94, "Si": 0.0, "Hf": 0.06, "Yb": 0.0, "W": 0.0}, "lowest_empty_state_shares": {"O": 0.25, "Si": 0.01, "Hf": 0.0, "Yb": 0.07, "W": 0.67}, "threshold_shift_V": -2.972, "largest_force_left_eV_per_angstrom": 0.426, "dopants": {"W": {"effective_coordination_number": 4.25, "oxygen_bond_angstrom": 1.824, "share_of_its_oxygens_on_Si": 0.19, "share_of_its_oxygens_on_Hf": 0.37}, "Yb": {"effective_coordination_number": 5.23, "oxygen_bond_angstrom": 2.206, "share_of_its_oxygens_on_Si": 0.52, "share_of_its_oxygens_on_Hf": 0.07}}, "Si_O_Si_bridges": 41, "oxygens_on_one_Si": 15, "O_O_bonds": 0}, "structure_from_the_learned_potentials": {"cell_angstrom": [10.5, 10.5, 32.0], "elements": "O O O O O Si Si Si Si O Si Si O O O O O O O O Si Si O O Si Si O O O O Si O O Si Si O O Si O O Si Si Si Si O Si O O O O O O Si Si O O O Si O O O O O Si O O O O O Si O O Hf O Hf Hf Hf Hf O O O O O O O O O O O Hf O O O O O O O O O O O O O O Hf Hf Hf O O O O O Hf Hf Hf O O O O O Hf Hf Hf Hf Hf Hf O Hf O Hf Hf O O O O O Hf Hf O O Hf O O O O O O Yb O O O O Yb O O O O O O W O O Yb O O W W W Yb O W O O O O Yb W O Yb O O O O", "tags": "011010011110010011100101011000111100001111111011100001110000000000111001221111211121211221222121121212211212212121211212122122221122111121222112111111111111111111111111111111111111111", "positions_angstrom": [[1.5, 6.109, 8.805], [0.909, 4.658, 17.58], [0.073, 9.976, 11.904], [9.453, 1.032, 5.478], [9.776, 7.722, 12.86], [4.208, 8.184, 6.483], [9.647, 2.476, 6.273], [10.016, 3.532, 11.658], [0.257, 8.325, 11.704], [3.416, 9.343, 10.512], [8.081, 4.6, 9.686], [3.072, 6.487, 8.672], [7.533, 4.379, 8.174], [6.885, 7.522, 18.156], [8.498, 3.562, 5.86], [2.8, 2.696, 7.797], [2.283, 1.701, 10.109], [10.215, 1.946, 12.08], [1.814, 8.124, 12.043], [9.347, 2.106, 7.836], [7.524, 4.675, 6.588], [3.124, 0.393, 15.794], [7.769, 8.031, 7.917], [1.121, 3.883, 11.214], [6.704, 9.218, 7.947], [10.494, 6.665, 9.106], [9.24, 4.395, 12.76], [3.265, 4.152, 5.713], [8.193, 6.123, 6.204], [9.105, 8.671, 5.677], [2.542, 3.061, 11.073], [7.938, 0.603, 12.128], [9.276, 0.514, 9.95], [6.394, 1.13, 12.041], [9.963, 10.041, 5.99], [0.976, 9.902, 5.47], [5.645, 8.907, 6.762], [2.952, 1.328, 8.662], [4.136, 6.663, 12.595], [3.953, 3.854, 10.695], [5.524, 3.88, 11.281], [3.431, 7.775, 11.582], [9.433, 0.66, 11.528], [7.513, 3.332, 16.494], [9.243, 5.757, 9.614], [2.338, 2.895, 6.241], [5.455, 0.051, 11.328], [3.486, 6.829, 10.215], [8.986, 3.423, 10.364], [3.351, 7.867, 7.836], [0.69, 3.065, 6.108], [9.98, 10.101, 7.612], [4.397, 5.188, 6.351], [4.788, 10.039, 9.965], [5.852, 9.042, 9.312], [6.869, 4.803, 16.026], [5.934, 4.643, 6.148], [2.359, 10.478, 6.085], [3.961, 5.355, 7.919], [3.424, 9.337, 5.663], [2.252, 0.192, 7.717], [2.692, 1.472, 5.49], [4.458, 0.77, 8.926], [8.807, 7.499, 6.81], [10.143, 7.243, 7.673], [4.354, 6.725, 5.736], [10.483, 7.856, 10.218], [6.689, 4.852, 10.59], [3.256, 3.211, 18.133], [9.003, 0.622, 8.393], [7.481, 0.161, 7.964], [2.911, 2.243, 12.416], [4.076, 4.95, 26.101], [5.226, 3.199, 26.526], [0.346, 8.503, 22.442], [4.978, 5.132, 22.196], [9.948, 4.046, 19.13], [2.915, 6.712, 20.389], [10.475, 3.209, 26.53], [1.568, 10.136, 22.82], [4.032, 8.527, 20.448], [1.031, 3.124, 23.007], [2.783, 3.207, 26.477], [0.523, 9.325, 14.912], [5.546, 4.95, 24.712], [0.422, 2.282, 18.12], [8.864, 5.825, 19.263], [5.545, 8.452, 24.71], [10.472, 10.208, 26.525], [8.105, 9.944, 21.595], [8.03, 10.206, 26.475], [8.072, 8.456, 24.518], [5.546, 1.454, 24.707], [2.52, 1.542, 21.546], [2.781, 10.204, 26.472], [9.122, 8.087, 21.508], [9.174, 5.313, 21.977], [2.825, 1.459, 24.517], [3.716, 3.67, 22.513], [2.823, 8.458, 24.513], [1.53, 8.346, 20.846], [5.223, 10.203, 26.522], [5.22, 6.701, 26.525], [9.05, 7.333, 15.793], [1.052, 0.31, 18.417], [1.411, 10.209, 24.999], [4.071, 1.81, 22.8], [8.074, 4.955, 24.52], [10.471, 6.705, 26.526], [5.604, 2.007, 20.328], [8.029, 6.709, 26.476], [2.898, 0.384, 19.025], [6.664, 3.203, 25.0], [0.442, 1.452, 22.02], [1.414, 3.209, 25.002], [6.63, 9.934, 22.857], [6.494, 6.736, 22.682], [8.075, 1.458, 24.519], [4.256, 10.301, 22.261], [8.033, 3.206, 26.477], [0.535, 4.852, 22.143], [4.073, 8.452, 26.098], [9.324, 8.456, 26.103], [7.923, 6.468, 21.076], [6.66, 6.702, 25.001], [9.327, 4.955, 26.104], [2.779, 6.708, 26.468], [4.079, 1.452, 26.101], [1.052, 6.677, 22.917], [2.714, 10.036, 20.946], [6.662, 10.204, 25.0], [0.295, 8.458, 24.713], [3.902, 6.856, 22.342], [2.894, 6.932, 18.244], [6.734, 8.436, 20.642], [4.296, 5.34, 20.349], [9.327, 1.458, 26.104], [5.242, 8.459, 22.133], [0.297, 1.461, 24.714], [2.824, 4.952, 24.515], [1.409, 6.706, 24.997], [8.372, 9.827, 14.443], [3.948, 7.126, 15.47], [0.295, 4.957, 24.711], [4.507, 1.244, 16.061], [6.195, 3.026, 22.766], [8.202, 1.584, 21.635], [2.514, 10.492, 12.31], [1.043, 8.908, 17.656], [3.261, 9.396, 16.314], [7.579, 9.891, 17.001], [3.974, 8.924, 12.81], [8.126, 6.092, 17.263], [7.713, 2.65, 15.018], [8.126, 3.18, 19.623], [1.264, 5.44, 20.385], [9.714, 10.318, 22.655], [6.714, 4.732, 21.004], [1.928, 1.157, 16.623], [6.987, 9.285, 18.568], [2.875, 0.633, 14.242], [6.455, 6.664, 13.978], [4.069, 2.622, 14.127], [6.572, 2.272, 17.278], [5.659, 9.194, 14.734], [7.037, 2.83, 21.022], [9.538, 8.53, 14.558], [4.949, 7.668, 14.102], [4.782, 1.647, 18.347], [10.487, 3.099, 20.788], [2.303, 7.829, 16.833], [5.787, 1.365, 13.515], [5.478, 4.059, 12.914], [8.266, 10.172, 19.525], [0.564, 0.302, 20.3], [6.698, 0.585, 15.382], [1.837, 3.216, 17.111], [6.241, 2.424, 11.078], [7.368, 4.638, 13.849], [8.819, 3.937, 17.27], [1.326, 6.83, 15.844], [5.438, 10.118, 18.598], [2.494, 3.48, 15.45]]}, "structure_after_r2SCAN": {"cell_angstrom": [10.5, 10.5, 32.0], "elements": "O O O O O Si Si Si Si O Si Si O O O O O O O O Si Si O O Si Si O O O O Si O O Si Si O O Si O O Si Si Si Si O Si O O O O O O Si Si O O O Si O O O O O Si O O O O O Si O O Hf O Hf Hf Hf Hf O O O O O O O O O O O Hf O O O O O O O O O O O O O O Hf Hf Hf O O O O O Hf Hf Hf O O O O O Hf Hf Hf Hf Hf Hf O Hf O Hf Hf O O O O O Hf Hf O O Hf O O O O O O Yb O O O O Yb O O O O O O W O O Yb O O W W W Yb O W O O O O Yb W O Yb O O O O", "tags": "011010011110010011100101011000111100001111111011100001110000000000111001221111211121211221222121121212211212212121211212122122221122111121222112111111111111111111111111111111111111111", "positions_angstrom": [[1.5, 6.109, 8.805], [1.8, 4.601, 17.867], [0.24, 9.936, 11.848], [9.453, 1.032, 5.478], [10.021, 7.72, 12.901], [4.208, 8.184, 6.483], [9.647, 2.476, 6.273], [10.177, 3.506, 11.628], [0.447, 8.288, 11.658], [3.588, 9.309, 10.648], [8.162, 4.579, 9.673], [3.072, 6.487, 8.672], [7.533, 4.379, 8.174], [7.894, 7.444, 18.021], [8.498, 3.562, 5.86], [2.8, 2.696, 7.797], [2.336, 1.709, 10.11], [10.29, 1.92, 12.075], [1.974, 7.961, 11.997], [9.347, 2.106, 7.836], [7.524, 4.675, 6.588], [3.906, 0.306, 16.006], [7.769, 8.031, 7.917], [1.289, 3.83, 11.266], [6.704, 9.218, 7.947], [10.511, 6.675, 9.1], [9.47, 4.429, 12.723], [3.265, 4.152, 5.713], [8.193, 6.123, 6.204], [9.105, 8.671, 5.677], [2.671, 2.936, 11.171], [8.096, 0.431, 12.092], [9.364, 0.518, 9.926], [6.616, 1.11, 12.088], [9.963, 10.041, 5.99], [0.976, 9.902, 5.47], [5.645, 8.907, 6.762], [2.952, 1.328, 8.662], [4.812, 6.854, 12.26], [4.116, 3.714, 10.838], [5.71, 3.849, 11.346], [3.634, 7.802, 11.542], [9.59, 0.6, 11.501], [8.354, 3.333, 16.555], [9.257, 5.784, 9.588], [2.338, 2.895, 6.241], [5.538, 0.133, 11.405], [3.513, 6.802, 10.194], [9.146, 3.443, 10.323], [3.351, 7.867, 7.836], [0.69, 3.065, 6.108], [9.98, 10.101, 7.612], [4.397, 5.188, 6.351], [4.865, 10.11, 10.04], [5.902, 9.104, 9.344], [7.811, 4.86, 16.086], [5.934, 4.643, 6.148], [2.359, 10.478, 6.085], [3.961, 5.355, 7.919], [3.424, 9.337, 5.663], [2.252, 0.192, 7.717], [2.692, 1.472, 5.49], [4.458, 0.77, 8.926], [8.807, 7.499, 6.81], [10.143, 7.243, 7.673], [4.354, 6.725, 5.736], [10.526, 7.865, 10.199], [6.806, 4.827, 10.595], [4.177, 3.105, 18.201], [9.003, 0.622, 8.393], [7.481, 0.161, 7.964], [2.981, 2.105, 12.532], [5.328, 4.747, 26.148], [6.478, 2.996, 26.573], [1.402, 8.322, 22.571], [6.076, 4.985, 22.301], [10.995, 4.003, 19.512], [3.883, 6.486, 20.542], [11.728, 3.006, 26.577], [2.706, 9.908, 22.906], [5.067, 8.234, 20.478], [2.363, 2.964, 23.067], [4.036, 3.004, 26.524], [1.256, 9.409, 14.496], [6.799, 4.747, 24.759], [1.346, 2.22, 18.445], [9.885, 5.793, 19.292], [6.798, 8.249, 24.757], [11.725, 10.005, 26.572], [9.233, 9.694, 21.568], [9.283, 10.003, 26.523], [9.325, 8.253, 24.565], [6.799, 1.25, 24.754], [3.669, 1.303, 21.612], [4.033, 10.001, 26.52], [10.208, 7.82, 21.641], [10.179, 4.935, 21.788], [4.077, 1.256, 24.565], [5.19, 3.336, 22.815], [4.076, 8.254, 24.56], [2.564, 8.14, 20.956], [6.475, 10.0, 26.57], [6.473, 6.498, 26.572], [9.796, 7.598, 15.873], [1.924, 0.206, 18.617], [2.664, 10.006, 25.047], [5.205, 1.464, 22.834], [9.326, 4.752, 24.568], [11.724, 6.502, 26.573], [6.514, 1.988, 20.565], [9.281, 6.506, 26.523], [3.837, 0.186, 19.077], [7.917, 3.0, 25.047], [1.626, 1.257, 22.203], [2.667, 3.006, 25.049], [7.8, 9.666, 22.878], [7.606, 6.539, 22.741], [9.328, 1.255, 24.566], [5.377, 10.002, 22.254], [9.285, 3.003, 26.524], [1.515, 4.628, 22.364], [5.326, 8.249, 26.146], [10.576, 8.252, 26.151], [8.957, 6.294, 21.081], [7.913, 6.499, 25.048], [10.579, 4.752, 26.152], [4.032, 6.504, 26.516], [5.331, 1.249, 26.148], [2.134, 6.465, 22.972], [3.789, 9.774, 20.97], [7.914, 10.001, 25.047], [1.548, 8.254, 24.761], [4.992, 6.686, 22.421], [3.689, 6.825, 18.376], [7.822, 8.198, 20.64], [5.113, 5.008, 20.548], [10.58, 1.255, 26.152], [6.367, 8.237, 22.147], [1.549, 1.258, 24.761], [4.077, 4.749, 24.563], [2.662, 6.503, 25.044], [9.022, 10.019, 14.426], [4.438, 7.044, 15.405], [1.547, 4.754, 24.759], [5.312, 1.051, 16.314], [7.786, 3.01, 22.874], [9.078, 1.209, 21.39], [2.595, 10.324, 12.851], [1.817, 8.846, 17.781], [3.945, 9.26, 16.358], [8.252, 9.958, 16.969], [3.975, 8.816, 13.058], [9.28, 5.977, 17.3], [8.312, 2.637, 15.042], [9.194, 3.114, 19.675], [2.183, 5.164, 20.558], [10.797, 10.142, 22.685], [7.641, 4.66, 20.932], [2.708, 1.08, 16.825], [7.993, 9.171, 18.564], [3.567, 0.628, 14.467], [6.827, 6.567, 13.929], [4.371, 2.613, 14.073], [7.355, 2.331, 17.36], [6.224, 9.178, 14.502], [8.1, 2.719, 21.084], [10.133, 8.672, 14.508], [5.388, 7.674, 14.012], [5.706, 1.544, 18.559], [11.471, 2.821, 21.078], [3.012, 7.683, 16.961], [6.202, 1.448, 13.607], [5.712, 4.051, 12.969], [9.508, 9.752, 19.402], [1.659, 0.096, 20.502], [7.316, 0.683, 15.416], [2.654, 3.137, 17.32], [6.495, 2.418, 11.131], [7.707, 4.57, 13.909], [9.738, 3.815, 17.261], [1.88, 6.704, 16.098], [6.517, 10.089, 18.982], [3.136, 3.429, 15.586]]}, "run_times": ["melt and quench of 2 cells with the learned potential PET-MAD, 64 runs (183 atoms): 2,363 to 5,221 s each on 4 vCPUs (AMD EPYC, Intel Xeon).", "r²SCAN relaxation in VASP, 128 runs (183 atoms): 1,918 to 6,652 s each on 16 vCPUs (AMD EPYC, Intel Xeon).", "HSE06 single point in VASP, 4 runs (183 atoms): 1,917 to 3,871 s each on 16 vCPUs (AMD EPYC)."]}